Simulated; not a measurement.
{"formula": "Y2Ir3Al9", "space_group": "Cmcm", "property": "optical response and colour of a metal", "method": {"name": "r²SCAN", "program": "dft", "known_error": "In our tests on 21 metals, its reflectance near 633 nm missed the measured one by 4 percentage points in the median, but by 19 to 28 in copper, TiN and AuAl₂, and in an earlier test by 38 in VN."}, "notes": ["The spectrum is that of independent particles, without local fields or spin–orbit coupling. The free electrons' damping isn't calculated, but taken as 0.1 eV. The transitions between bands are smeared by 0.1 eV, and their lifetimes, which would smooth peaks and dips, are left out.", "A reflectance is a flat surface's at normal incidence, and the colour is that of its mirror reflection in daylight. They and ε are means over polarisations. The film is free-standing and has that mean ε, and the sunlight is AM1.5G. The sphere is far smaller than the wavelength, and a value for a range is a mean over photon energy.", "The lowest plasmon is taken as the first energy at which ε₁ rises through zero with an ε₂ under 2, or under 5 if that zero is sharp. The strongest peak of energy loss can lie far higher. Over 8 eV ε₁ often grazes zero, so the plasmon can be many eV wide, and another zero could have counted. Its energy hasn't been tested against measurement."], "values": {"unscreened_plasma_energy_of_free_electrons_eV": 3.39, "least_unscreened_plasma_energy_over_polarisations_eV": 2.38, "polarisation_of_plasmon_and_onset": "along a", "lowest_plasmon_eV": 17.77, "interband_onset_eV": null, "reflectance_percent": {"450 nm": 48, "550 nm": 48, "633 nm": 44, "650 nm": 44}, "permittivity_at_633_nm": {"ε1": 14, "ε2": 14}, "interband_ε2": {"0.5 eV": 30, "0.75 eV": 22, "1 eV": 14, "1.25 eV": 7.2, "1.5 eV": 9.0, "2 eV": 15, "3 eV": 18, "5 eV": 10}, "colour_CIELAB": {"L*": 74, "a*": -3, "b*": -1, "C*": 3}, "sunlight_absorbed_by_an_opaque_piece_percent": 53, "daylight_through_a_10_nm_film_percent": 23, "width_of_hyperbolic_range_eV": 0.0, "absorption_of_a_small_sphere_in_water_um2_per_um3": {"400 to 700 nm": 9.4, "700 to 1350 nm": 6.1}, "mean_interband_ε2_from_800_to_2500_nm": 15}, "structure": {"cell": {"a": 12.979, "b": 7.57, "c": 9.437}, "sites": [["Y", "8g", 0.1616, 0.167, 0.25], ["Ir", "4a", 0, 0, 0], ["Ir", "8e", 0.328, 0, 0], ["Al", "4c", 0, 0.8699, 0.25], ["Al", "8f", 0, 0.3336, 0.0487], ["Al", "8g", 0.1043, 0.5562, 0.25], ["Al", "16h", 0.1669, 0.1684, 0.5736]], "relaxed_in": "r²SCAN", "starting_structure": "a calculated one from the Materials Project"}, "ground_state": {"method": "r²SCAN", "program": "dft", "energy_above_hull_meV_per_atom": 0, "magnetic_order": "none"}, "notes_on_the_results": {"notes": ["The free electrons' plasma energy is 3.39 eV (3.9 along a, 3.7 along b and 2.4 along c). The plasmon is given for light polarised along a, where the crystal conducts best. That polarisation's ε₁ first rises through zero at 1.24 eV, but with an ε₂ of 6.8 that is too damped to count as a plasmon. The lowest zero that is sharp, or has little loss, is the plasmon at 17.77 eV.", "Up to 8 eV, the mean ε₂ of the transitions between bands has a local peak of 20 at 2.4 eV. For light polarised along a, the ε₂ of the transitions between bands is already over 1 at 0.3 eV, the lowest energy that is looked at, so no onset is given. A clear window, in which it stays under 1 just above the plasmon, is looked for only where the plasmon lies under 5 eV.", "At 633 nm, depending on the polarisation, it reflects 44% along a, 42% along b and 45% along c, a contrast of 4 points by the unrounded values.", "Between 0.5 and 5 eV, a small sphere of it in water absorbs with its most prominent peak at 1.20 eV, where its cross-section for each volume is 12 μm² per μm³ and ε is −2.0 + 7.4i for the polarisation that absorbs most. By 5 eV that cross-section has risen further, to 49. The sphere's plasmon needs ε₁ near −3.5 and a small ε₂.", "From 0.66 eV to 1.24 eV, ε₁ is negative for one polarisation and positive for another, and that is the widest of several such stretches. But to count as hyperbolic it has to be larger in size than ε₂ in both, and no such range is 0.05 eV wide. Within that stretch it comes nearest at 1.04 eV, where ε is −13 + 13i along a, −10 + 15i along b and 11 + 9.8i along c."]}, "run_times": {"this_property": ["r²SCAN single point with independent-particle optics (28 atoms, 144 k-points, 36-point k-mesh for the optics, 290 bands, k·p interpolation between the k-points): 78 s on 16 vCPUs (AMD EPYC)."]}}